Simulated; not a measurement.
{"title": "CH₃Cl breaking its C–Cl bond, on bare Co(0001)", "sort": "an etchant's dissociation", "process": "chemical etching, by neutral molecules or atoms in a vacuum, with no ions, light or solvent", "equation": "the surface + CH₃Cl(g) → CH₃ (on 3 Co) + Cl (on 3 Co)", "notation": "A star marks an atom that is bound to the rest of the solid, a dot a dangling bond, and (g) one molecule or atom in the gas.", "surface": "bare Co(0001).", "molecules": ["CH₃Cl, chloromethane"], "series": [{"series": "A molecule breaks one of its bonds on a bare surface (the surface: bare Co(0001))", "what_changes": "the etchant", "here": "CH₃Cl"}, {"series": "A molecule breaks one of its bonds on a bare surface (the etchant: CH₃Cl)", "what_changes": "the surface and its site", "here": "bare Co(0001)"}], "method": {"slab": "The slab was cut from the bulk crystal, with 4 atomic layers. The lowest 2 are held at the bulk's places. For this record DFT relaxed all but the 32 held atoms of the slab's 64 (Co₆₄), in a periodic cell of 9.85 by 9.85 Å at 120° (0.84 nm²) that is 22.5 Å high.", "dft": "Plane-wave PAW DFT, with a cutoff of 510 eV (around which the plane waves fade out), a 3×3 mesh of k-points shifted from Γ by 0.5 and 0.5 of a step, Gaussian smearing of 0.2 eV and a dipole correction. Each gas is one molecule in a box, at the same cutoff. Structures were converged on r²SCAN+rVV10's own forces, to 0.03 eV/Å unless a doubt says otherwise, by our optimiser, in which a learned potential only chooses the next point. Each energy is then a single point with a search for lower electronic states, magnetic ones included. That search keeps the metal's magnetic order.", "search": "Paths were searched with the potential PET-OMat (PET-OMat-S 1.0, learned from PBE with spin), with D3(BJ) added. From 2 choices of reacting atoms it relaxed 110 poses with the bonds half made, tried to climb from 19 of them to saddles, and drove the bonds from 10 other starts, and found 23 paths, repeats included. The choices were of these sorts: with only Cl drawn to Co; with Cl drawn to Co and C to Co. 2 of the lowest paths were then tried in DFT. Those counts are of one of this case's two tries. Each saddle has a negative curvature in DFT, and was followed down on both sides. A lower path, or another reaction altogether, may exist. Any barrier between the gas and the path's start wasn't searched for in DFT. Beside those counts, a second search from 35 new starts, with another learned potential, offered DFT one further path. The lowest product was sought from poses of the whole gas, and then by 341 relaxations in another learned potential, with the fragments set down at random sites or as in like cases' products. DFT relaxed 4 of the forms that those searches gave. The times that are listed leave out those searches' runs on the potentials. ", "zero_point_terms": "They are harmonic, from the vibrations of 6 atoms at and around the reacting bonds, with all the others held.", "warnings": "The optimiser's points go through the program's interface for dynamics, which can warn of a trajectory's energy whenever the search jumps to an unrelated structure. A real change of electronic state at a given structure shows against its single point, and is then listed as a doubt."}, "known_errors": ["This sort of step hasn't been checked against measurements. Where 17 saddles from the same search were set against experiments, mostly for small molecules on silicon and metals, r²SCAN+rVV10's energy from the gas was off by 0.38 eV on average (70% of their mean size), and too low in 16. In a related check of 14 measured bonds of H, O, Cl and I atoms to metals, r²SCAN+rVV10 overbound by a mean 12% (28% in the four with a halogen), where RPBE erred by 5%.", "In a random 44 steps with a whole barrier, a harder search from another seed moved that by a mean 0.04 eV (3%), and lowered no highest saddle by over 0.05 eV, but in two it found only a barrier 0.3 or 0.5 eV (5 or 48%) higher. Of eight with a partial or stray path, it lowered one by 1.05 eV (75% of those barriers' mean). Of 11 with no barrier, it gave a saddle in one. ", "Energies are electronic ones, extrapolated to no smearing, with no zero-point, thermal or entropy terms and no spin–orbit coupling. They hold for this slab and coverage, and the slab's size wasn't varied for this case."], "reacting_bonds": {"mechanism_searched": "One C–Cl bond parts. The halves were drawn towards open atoms of the surface, but are free to end anywhere, or to part further.", "site_and_mechanism": "with only Cl drawn to Co", "bonds_to_break": ["Cl69–C65"], "pairs_that_the_search_drew_together": ["Co49–Cl69"]}, "outcome": "One saddle was found on the path. ", "values": [{"quantity": "barrier", "definition": "The energy of the saddle less that of the path's start.", "eV": {"r²SCAN+rVV10": 0.4, "rev-vdW-DF2": 0.43, "RPBE": 0.52}, "agreement": "The slab's 2 methods with dispersion span 0.03 eV, or 7% of r²SCAN+rVV10's value.", "zero_point_term_to_add_eV": {"r²SCAN+rVV10": -0.1}}, {"quantity": "saddle's energy from the gas", "definition": "The energy of the saddle less that of the reactants apart. It's negative where the saddle lies below the gas's level.", "eV": {"r²SCAN+rVV10": -0.15, "rev-vdW-DF2": -0.02, "RPBE": 0.68}, "zero_point_term_to_add_eV": {"r²SCAN+rVV10": -0.07}}, {"quantity": "reverse barrier", "definition": "The energy of the saddle less that of the path's end.", "eV": {"r²SCAN+rVV10": 2.48, "rev-vdW-DF2": 2.1, "RPBE": 1.79}, "agreement": "The slab's 2 methods with dispersion span 0.38 eV, or 15% of r²SCAN+rVV10's value.", "zero_point_term_to_add_eV": {"r²SCAN+rVV10": -0.01}}, {"quantity": "largest rise", "definition": "Each method's own largest rise from one state to a later one, between the reactants and the products, among the states that it calculated. In r²SCAN+rVV10 it's from the path's start to the saddle.", "eV": {"r²SCAN+rVV10": 0.4, "rev-vdW-DF2": 0.43, "RPBE": 0.68}, "agreement": "The slab's 2 methods with dispersion span 0.03 eV, or 7% of r²SCAN+rVV10's value.", "zero_point_term_to_add_eV": {"r²SCAN+rVV10": -0.1}}, {"quantity": "adsorption energy", "definition": "The energy of the path's start less that of the reactants apart. It's negative where the gas binds, before it reacts. Only places near the reacting sites were searched.", "eV": {"r²SCAN+rVV10": -0.55, "rev-vdW-DF2": -0.45, "RPBE": 0.16}, "zero_point_term_to_add_eV": {"r²SCAN+rVV10": 0.03}}, {"quantity": "reaction energy", "definition": "The energy of the path's end less that of the reactants apart. It's negative where the step releases energy. The product is the minimum in which this path ends, and may not be the lowest.", "eV": {"r²SCAN+rVV10": -2.63, "rev-vdW-DF2": -2.12, "RPBE": -1.11}, "zero_point_term_to_add_eV": {"r²SCAN+rVV10": -0.06}}], "rate_constants": {"about": "log₁₀ of rates in s⁻¹ over one saddle at one site, by harmonic transition-state theory. Each takes its method's energies, and r²SCAN+rVV10's quantum vibrations of the atoms that the zero-point terms cover, with those under 50 cm⁻¹ raised to that. The spread is that of the methods with dispersion. It isn't the whole error, since tunnelling, other paths, anharmonic motion and the other atoms' entropy are left out. None is given where a barrier is too low for the theory, or from a molecule that the method binds by under 3kT. They haven't been checked against measurements, and aren't rates of growth or etching.", "tables": [{"of": "From the gas over the saddle. It's for a free site and an ideal gas at 1 Torr, and holds while adsorbed molecules mostly desorb again. None is given where they would mostly fill the site.", "rates": [{"celsius": 25, "log10_per_second": {"r²SCAN+rVV10": null, "rev-vdW-DF2": 3.5, "RPBE": -8.3}}, {"celsius": 250, "log10_per_second": {"r²SCAN+rVV10": 4.5, "rev-vdW-DF2": 3.3, "RPBE": -3.4}, "spread_in_decades": 1.2}, {"celsius": 600, "log10_per_second": {"r²SCAN+rVV10": 4.2, "rev-vdW-DF2": 3.5, "RPBE": -0.5}, "spread_in_decades": 0.7}]}, {"of": "From the path's start over the saddle. The molecule can desorb instead, so this doesn't rank gases by how readily they react.", "rates": [{"celsius": 25, "log10_per_second": {"r²SCAN+rVV10": 7.4, "rev-vdW-DF2": 6.9, "RPBE": null}, "spread_in_decades": 0.5}, {"celsius": 250, "log10_per_second": {"r²SCAN+rVV10": 9.9, "rev-vdW-DF2": 9.6, "RPBE": null}, "spread_in_decades": 0.3}, {"celsius": 600, "log10_per_second": {"r²SCAN+rVV10": 11.3, "rev-vdW-DF2": 11.1, "RPBE": null}, "spread_in_decades": 0.2}]}, {"of": "Backwards from the path's end over the saddle.", "rates": [{"celsius": 25, "log10_per_second": {"r²SCAN+rVV10": -28.0, "rev-vdW-DF2": -21.4, "RPBE": -16.2}, "spread_in_decades": 6.6}, {"celsius": 250, "log10_per_second": {"r²SCAN+rVV10": -9.6, "rev-vdW-DF2": -5.9, "RPBE": -2.9}, "spread_in_decades": 3.7}, {"celsius": 600, "log10_per_second": {"r²SCAN+rVV10": 0.1, "rev-vdW-DF2": 2.4, "RPBE": 4.2}, "spread_in_decades": 2.3}]}]}, "notes": ["A separate search over sites and conformers found no product of this equation alone that lies more than 0.05 eV below this path's."], "states": {"about": "All of these are r²SCAN+rVV10's, unless a key names another method. An atom's number is its place in the cell, and a bonded neighbour is any atom within about 1.3 times the sum of the covalent radii, which at a saddle can be a mere contact. Energies count from the surface before the step, with any arriving gas far away. An imaginary wavenumber is from DFT's curvature along a direction that the optimiser's model gave, so its size is a lower limit. Stiff vibrations are the harmonic ones above 1300 cm⁻¹, of the atoms around the reacting bonds alone. Atoms' moments are Hirshfeld's. Where a molecule has no bound empty level, its LUMO is a state of its box. A d band's centre is taken from 10 eV below the Fermi level to 5 eV above. The dipole is the whole cell's, and is positive where its positive end is on top.", "in_order": [{"state": "the surface before the step", "is": "a minimum", "bonded_neighbours_Å": {"Co49": "9 Co at 2.39 to 2.46"}, "bader_charges_e": {"Co49": -0.02}, "moments_muB": {"cell": 114.57, "Co49": 1.8}, "work_function_eV": 5.11, "d_band_centres_from_the_fermi_level_eV": {"Co49": -1.72}, "cell's_moment_by_method_muB": {"r²SCAN+rVV10": 114.6, "rev-vdW-DF2": 106.6, "RPBE": 107.5}, "dipole_e_Å": 0.02}, {"state": "the arriving gas", "is": "a molecule of CH₃Cl", "lengths_Å": {"Cl69–C65": 1.78}, "stiff_vibrations_per_cm": [1375, 1478, 1480, 3066, 3168, 3169], "bonded_neighbours_Å": {"C65": "H68 1.09, H67 1.09, H66 1.09, Cl69 1.78", "Cl69": "C65 1.78"}, "bader_charges_e": {"C65": 0.17, "Cl69": -0.3}, "homo_lumo_gap_eV": {"r²SCAN+rVV10": 7.02}}, {"state": "the path's start", "is": "a minimum", "energy_eV": -0.55, "lengths_Å": {"Cl69–C65": 1.8, "Co49–Cl69": 2.43}, "stiff_vibrations_per_cm": [1354, 1454, 1456, 3043, 3147, 3171], "bonded_neighbours_Å": {"Co49": "Cl69 2.43, 9 Co at 2.47 to 2.49", "C65": "H66 1.09, H68 1.09, H67 1.09, Cl69 1.80", "Cl69": "C65 1.80, Co49 2.43"}, "bader_charges_e": {"Co49": 0.09, "C65": 0.12, "Cl69": -0.3, "sum over the atoms from the gas": 0.0}, "moments_muB": {"cell": 114.6, "Co49": 1.74, "C65": -0.01, "Cl69": 0.0}, "work_function_eV": 4.17, "dipole_e_Å": 0.46}, {"state": "the saddle", "is": "a saddle", "energy_eV": -0.15, "lengths_Å": {"Cl69–C65": 2.25, "Co49–Cl69": 2.33}, "imaginary_wavenumber_per_cm": 357, "stiff_vibrations_per_cm": [1412, 1414, 3090, 3253, 3267], "bonded_neighbours_Å": {"Co49": "Cl69 2.33, 9 Co at 2.43 to 2.53", "C65": "H66 1.08, H67 1.08, H68 1.08", "Cl69": "Co49 2.33, Co64 2.33, Co52 2.59"}, "bader_charges_e": {"Co49": 0.11, "C65": -0.03, "Cl69": -0.47, "sum over the atoms from the gas": -0.32}, "moments_muB": {"cell": 114.19, "Co49": 1.75, "C65": -0.39, "Cl69": 0.02}, "work_function_eV": 4.36, "dipole_e_Å": 0.37, "other_bonds_since_the_reactants": "Co52–Cl69 and Co64–Cl69 formed"}, {"state": "the path's end", "is": "a minimum", "energy_eV": -2.63, "lengths_Å": {"Cl69–C65": 4.25, "Co49–Cl69": 2.34}, "stiff_vibrations_per_cm": [1360, 1363, 2856, 2909, 2925], "bonded_neighbours_Å": {"Co49": "Cl69 2.34, 9 Co at 2.42 to 2.54", "C65": "H66 1.11, H67 1.11, H68 1.11, Co61 2.15, Co57 2.17, Co62 2.17", "Cl69": "Co49 2.34, Co64 2.34, Co52 2.34"}, "bader_charges_e": {"Co49": 0.12, "C65": -0.48, "Cl69": -0.57, "sum over the atoms from the gas": -0.97}, "moments_muB": {"cell": 114.95, "Co49": 1.79, "C65": 0.01, "Cl69": 0.08}, "work_function_eV": 4.69, "dipole_e_Å": 0.22, "other_bonds_since_the_reactants": "Co52–Cl69, Co57–C65, Co61–C65, Co62–C65 and Co64–Cl69 formed"}]}, "structures": {"about": "Positions in Å of the reacting groups and the atoms that hold them, with the vacuum along +z. The minima and saddles are r²SCAN+rVV10's. The slab is periodic in its plane, so two bonded atoms may be printed a cell apart.", "the path's start": "Co49 1.22 0.71 12.12; Co52 2.47 -1.43 11.97; Co57 -3.70 0.71 11.99; Co61 -1.25 0.72 11.96; Co62 -2.47 2.85 11.99; Co64 -0.01 -1.43 11.98; C65 -0.02 1.56 15.27; H66 0.14 1.56 16.34; H67 0.03 2.56 14.85; H68 -0.94 1.06 14.98; Cl69 1.34 0.62 14.55", "the saddle": "Co49 1.23 0.75 12.06; Co52 2.50 -1.44 12.02; Co57 -3.70 0.71 11.99; Co61 -1.26 0.73 11.96; Co62 -2.47 2.85 11.99; Co64 -0.03 -1.44 12.06; C65 -0.30 0.26 15.57; H66 -0.09 -0.44 16.37; H67 0.13 1.25 15.65; H68 -1.25 0.17 15.07; Cl69 1.02 -0.58 13.96", "the path's end": "Co49 1.23 0.76 12.05; Co52 2.50 -1.44 12.06; Co57 -3.71 0.70 12.05; Co61 -1.25 0.72 12.03; Co62 -2.46 2.86 12.05; Co64 -0.04 -1.44 12.05; C65 -2.46 1.42 13.66; H66 -1.58 0.91 14.10; H67 -2.46 2.44 14.09; H68 -3.34 0.91 14.09; Cl69 1.22 -0.71 13.88"}, "run_times": ["search for the step's paths with the learned potential PET-OMat and D3(BJ), 2 runs (69 atoms): 1,130 to 1,351 s each on 16 vCPUs (AMD EPYC, Intel Xeon).", "starts for a second search with the learned potential PET-OMat and D3(BJ), 2 runs (69 atoms): 107 to 121 s each on 8 vCPUs (AMD EPYC).", "searches for saddles and their ends with a learned potential, and not DFT, 2 runs (69 atoms): 31 to 35 s each on one shared H100.", "single points on a second search's paths with the learned potential PET-OMat and D3(BJ), 2 runs (69 atoms): 22 to 35 s each on 4 vCPUs (AMD EPYC).", "r²SCAN+rVV10 relaxation, with the learned potential PET-OMat choosing the steps, 17 runs (64 to 69 atoms): 328 to 1,165 s each on 16 vCPUs (AMD EPYC, AMD EPYC 9755, Intel Xeon, Intel Xeon Platinum 8488C).", "r²SCAN+rVV10 single point, with a search for lower electronic states, 27 runs (64 to 69 atoms): 262 to 887 s each on 16 vCPUs (AMD EPYC, AMD EPYC 9755, Intel Xeon, Intel Xeon 6975P-C, Intel Xeon Platinum 8488C).", "r²SCAN+rVV10 relaxation of a molecule in the DFT code, with the learned potential PET-MAD choosing the steps (5 atoms): 14 s on 8 vCPUs (AMD EPYC).", "r²SCAN+rVV10 single point of a molecule in the DFT code, with a search for lower electronic states (5 atoms): 18 s on 8 vCPUs (AMD EPYC).", "r²SCAN+rVV10 search for saddles and their ends in the DFT code, with the learned potential PET-OMat choosing the steps, 2 runs (69 atoms): 33,272 to 47,599 s each on 16 vCPUs (AMD EPYC, Intel Xeon).", "rev-vdW-DF2 single point of a molecule in the DFT code, with a search for lower electronic states (5 atoms): 15 s on 8 vCPUs (AMD EPYC).", "RPBE single point of a molecule in the DFT code, with a search for lower electronic states (5 atoms): 9 s on 8 vCPUs (AMD EPYC).", "rev-vdW-DF2 single point, with a search for lower electronic states, 3 runs (64 to 69 atoms): 130 to 255 s each on 16 vCPUs (AMD EPYC, AMD EPYC 9755, Intel Xeon).", "RPBE single point, with a search for lower electronic states, 3 runs (64 to 69 atoms): 105 to 236 s each on 16 vCPUs (AMD EPYC, AMD EPYC 9755).", "rev-vdW-DF2 single points on 3 structures in the DFT code, with a search for lower electronic states, 3 runs (69 atoms): 649 to 876 s each on 16 vCPUs (AMD EPYC, AMD EPYC 9755).", "RPBE single points on 3 structures in the DFT code, with a search for lower electronic states, 3 runs (69 atoms): 648 to 871 s each on 16 vCPUs (AMD EPYC, AMD EPYC 9755, Intel Xeon 6975P-C).", "r²SCAN+rVV10 force constants by finite differences in the DFT code, 13 runs (64 to 69 atoms): 466 to 5,899 s each on 16 vCPUs (AMD EPYC, AMD EPYC 9755, Intel Xeon, Intel Xeon 6975P-C, Intel Xeon Platinum 8259CL, Intel Xeon Platinum 8488C).", "r²SCAN+rVV10 force constants by finite differences in the DFT code (5 atoms): 63 s on 8 vCPUs (AMD EPYC).", "r²SCAN+rVV10 search for a saddle and its ends in the DFT code, with the learned potential PET-OMat choosing the steps (69 atoms): 2,585 s on 16 vCPUs (AMD EPYC)."]}